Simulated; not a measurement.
{"formula": "La3LuBeS7", "space_group": "P6_3", "property": "band gap", "method": {"name": "HSE06, without phonons or spin–orbit coupling, but for the values that name the coupling", "program": "dft", "known_error": "In our tests on 150 semiconductors to which it gave 1 to 4 eV, HSE06 missed the measured gap by 0.3 eV on average, and was up to about 1 eV too narrow in ionic ones."}, "notes": ["HSE06's band edges were sought on its k-mesh, at points where the ground state's bands lie at or near their edges, and where its own levels pointed to a narrower gap. So a place that symmetry doesn't fix is usually taken from those bands, and is only rough.", "Coordinates of k are in the reciprocal axes of the conventional cell."], "values": {"band_gap_eV": 2.34, "gap_type": "indirect", "valence_top_at": "near k = (0, 0, 0.05)", "conduction_bottom_at": "K", "least_direct_gap_eV": 2.4, "least_direct_gap_at": "Γ", "band_gap_with_spin_orbit_eV": 2.29}, "structure": {"cell": {"a": 10.272, "c": 6.22}, "sites": [["La", "6c", 0.1397, 0.3968, 0], ["Lu", "2a", 0, 0, 0.2971], ["Be", "2b", "1/3", "2/3", 0.4118], ["S", "2b", "1/3", "2/3", 0.7585], ["S", "6c", 0.085, 0.2364, 0.5492], ["S", "6c", 0.1151, 0.5944, 0.2806]], "relaxed_in": "r²SCAN", "starting_structure": "a calculated one from the Materials Project"}, "ground_state": {"method": "r²SCAN", "program": "dft", "energy_above_hull_meV_per_atom": 95, "band_gap_eV": 1.78, "magnetic_order": "none"}, "notes_on_the_results": {"notes": ["The gap with spin–orbit coupling is HSE06's, less the 0.05 eV that the coupling takes from the gap in r²SCAN on this structure."]}, "run_times": {"this_property": ["HSE06 single point with band energies (24 atoms, 36 k-points, bands at 3 k-points): 51 s on 32 vCPUs (AMD EPYC).", "r²SCAN+SOC single point with band energies (24 atoms, 36 k-points, with a search for the band edges over many further k-points): 2.4 min on 16 vCPUs (AMD EPYC).", "Together these used 65 vCPU-minutes.", "Of these, the runs added for a study of the band edges with spin–orbit coupling (methods run: r²SCAN+SOC) used 38 vCPU-minutes.", "A calculation may also rest on runs that weren't added for it."]}}